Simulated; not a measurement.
{"subject": "Segregation of N to the coincidence interface of Ru(0001) with Ta-terminated WC-type TaN(0001)", "series": ["Guests at the coincidence interface of Ru(0001) with Ta-terminated WC-type TaN(0001), in which the guest changes", "N at the interfaces of Ru (hcp), in which the other material or the faces that meet changes"], "method": "Plane-wave PAW r²SCAN in our DFT code, at a cutoff of 510 eV, with no spin–orbit coupling, zero-point energy or entropy. The periodic cell has 187 sites and one guest for every 1.01 nm² of the interface, 10.8 Å from its images. Its size is fixed, and its second interface, whose atoms are held, is 13.0 Å away across the Ru. The learned potential PET-MAD proposed forms at the interface from 72 starts. r²SCAN relaxed 7 of those forms, mostly the likeliest to be lowest. The perfect crystal, in a cell of 96 sites, was searched likewise. The starts had the guest both on sites and in holes, and an atom that it replaces goes to the perfect crystal. A guest beside a vacancy wasn't tried, and a large one may lie lower there. Nor was it tried on the sites of the TaN or inside that, where it may lie lower. Relaxations ran to 0.015 eV/Å, looser than the program's default, on 4 k-points with a Gaussian smearing of 0.25 eV. Each energy is a single point on 25 k-points, at a smearing of 0.15 eV, with a search for lower electronic states, extrapolated to no smearing. In those the program solves a few k-points and interpolates to the rest, which isn't its default, and the search's trials take a coarser mesh. The other cells' meshes are about as dense. The other methods are such single points on r²SCAN's lowest structures, scaled to their own volume of Ru: PBEsol (480 eV, lengths × 0.9954) and RPBE (480 eV, lengths × 1.0116). Neighbours are an element's atoms up to 1.25 times as far as its nearest. A segregation energy is a form's energy less that of the guest's lowest form in the perfect crystal, so a negative one means that the interface binds it. Whether the guest would dissolve or precipitate isn't tested.", "known_errors": "In our tests on 6 cases at interfaces, twice the area moved the lowest segregation energy by 0.04 eV on average (8% of the mean size, and at most 0.11 eV), and the change in the work of separation by 0.07 eV on average (8% of the mean size, and at most 0.18 eV). Harder searches on other potentials found a form over 0.05 eV lower, in the bulk or at the interface, in none of 20 random cases, and on the faces in 4 of 20. None of those tests had a compound wire or SiO2. ", "lab_check": "Too few measurements could be compared to pass or fail our segregation energies at interfaces. Against the only one, a loosely measured enthalpy at Al's interface with Al₂O₃, r²SCAN bound the guest too weakly, by 57% of the measured size.", "clean_interface": {"method": "r²SCAN", "surface_cells_of_wire_and_partner": [16, 13], "angle_between_their_shortest_lattice_vectors_deg": 13.9, "wire_strain_percent": 0, "partner_principal_strains_percent": [2.2, 2.2], "wire_thickness_A": 13.0, "partner_thickness_A": 10.9, "wire_atoms_in_a_full_layer": 16, "wire_atoms_added_at_the_interface": 0, "wires_outer_layers": [{"atoms": 16, "spacing_from_the_partners_first_layer_A": 2.29}], "pairs_across_the_interface": {"Ru-N": {"shortest_A": 3.73}, "Ru-Ta": {"shortest_A": 2.5, "within_3.79_A": {"pairs_per_nm2": 53.3, "mean_A": 3.03}}}, "work_of_separation_J_m2": 5.61, "work_of_parting_one_layer_within_the_wire_J_m2": 4.87, "found_by": "learned potentials' searches over translations and the number of the wire's atoms, with the lowest forms relaxed in r²SCAN. The orientation and termination were chosen, and the interface was kept sharp."}, "in_the_perfect_crystal": [{"form": "interstitial", "r²SCAN": {"nearest_site_of_the_clean_cell_A": 1.89, "guest_to_neighbours_A": {"Ru": [2.0, 2.01, 2.01, 2.01, 2.01, 2.01]}, "guest_Voronoi_volume_A3": 8.1, "largest_move_of_the_host_A": 0.12, "guest_Bader_charge_e": -1.13}}, {"form": "interstitial", "r²SCAN": {"nearest_site_of_the_clean_cell_A": 1.5, "guest_to_neighbours_A": {"Ru": [1.84, 1.87, 1.87, 1.87]}, "guest_Voronoi_volume_A3": 9.5, "largest_move_of_the_host_A": 0.33, "guest_Bader_charge_e": -0.99, "above_the_lowest_eV": 0.19}}], "at_the_interface": [{"form": "interstitial, on the plane", "such_places_per_nm2": 0.99, "r²SCAN": {"nearest_site_of_the_clean_cell_A": 2.03, "guest_to_neighbours_A": {"Ru": [2.09, 2.09, 2.09], "Ta": [2.17, 2.17, 2.17]}, "guest_Voronoi_volume_A3": 10.4, "largest_move_of_the_host_A": 0.11, "guest_Bader_charge_e": -1.46, "segregation_energy_eV": -3.16}}, {"form": "interstitial, on the plane", "such_places_per_nm2": 2.96, "r²SCAN": {"nearest_site_of_the_clean_cell_A": 1.8, "guest_to_neighbours_A": {"Ta": [2.03, 2.08, 2.09], "Ru": [2.05, 2.1, 2.26], "N": [2.59]}, "guest_Voronoi_volume_A3": 9.7, "largest_move_of_the_host_A": 0.26, "guest_Bader_charge_e": -1.45, "segregation_energy_eV": -2.55}}, {"form": "interstitial, on the plane", "such_places_per_nm2": 2.96, "r²SCAN": {"nearest_site_of_the_clean_cell_A": 1.79, "guest_to_neighbours_A": {"Ru": [1.98, 2.02, 2.1], "Ta": [2.07, 2.08, 2.22], "N": [2.69]}, "guest_Voronoi_volume_A3": 8.9, "largest_move_of_the_host_A": 0.2, "guest_Bader_charge_e": -1.44, "segregation_energy_eV": -2.41}}, {"form": "interstitial, on the plane", "such_places_per_nm2": 2.96, "r²SCAN": {"nearest_site_of_the_clean_cell_A": 1.86, "guest_to_neighbours_A": {"Ru": [2.0, 2.07, 2.14], "Ta": [2.04, 2.12, 2.14]}, "guest_Voronoi_volume_A3": 9.2, "largest_move_of_the_host_A": 0.21, "guest_Bader_charge_e": -1.51, "segregation_energy_eV": -2.4}}, {"form": "interstitial, 0.4 Å from the plane, towards the TaN", "such_places_per_nm2": 2.96, "r²SCAN": {"nearest_site_of_the_clean_cell_A": 1.8, "guest_to_neighbours_A": {"Ta": [2.01, 2.01, 2.1], "Ru": [2.04, 2.17], "N": [2.77, 2.87, 2.91]}, "guest_Voronoi_volume_A3": 10.0, "largest_move_of_the_host_A": 0.22, "guest_Bader_charge_e": -1.47, "segregation_energy_eV": -2.34}}, {"form": "interstitial, on the plane", "such_places_per_nm2": 2.96, "r²SCAN": {"nearest_site_of_the_clean_cell_A": 1.51, "guest_to_neighbours_A": {"Ru": [1.92, 2.06, 2.2], "Ta": [1.98, 2.17, 2.23]}, "guest_Voronoi_volume_A3": 9.1, "largest_move_of_the_host_A": 0.42, "guest_Bader_charge_e": -1.43, "segregation_energy_eV": -1.83}}], "lowest_form": {"segregation_energy_eV": {"r²SCAN": -3.16, "PBEsol": -3.03, "RPBE": -2.86}, "agreement": "The methods agree on the sign. In r²SCAN, PBEsol and RPBE the interface binds the guest. They span 0.30 eV, or 9% of the largest.", "second_code": "On the same structures and the relaxations' k-points, VASP's r²SCAN differs from our DFT code's by -0.004 eV, or 0.1% of the value."}, "cohesion": {"method": "The cell is parted between its two materials by 13 Å of vacuum, with a dipole correction, and relaxed. The change in the work of separation is the guest's energy on the faces less that in its lowest form at the interface (Rice and Wang's measure), so a positive one strengthens it and a negative one embrittles it. This is ideal brittle parting, with no plasticity, and it matters only as far as the guest gathers there. r²SCAN relaxed 3 of the potential's forms on the faces. The two materials stay joined at the cell's second interface.", "lab_check": "This sort missed its lab check, of the sign of a guest's effect on adhesion. With the guest in the lowest form that counted on either face, r²SCAN (in some cases r²SCAN+rVV10) had the right sign in 12 of 13 cases where it lowers a measured adhesion, and in 6 of 11 where it raises one (3 of 11 before we found values on oxides' faces unsound, and stopped counting them). With the guest kept on the wire's face those were 9 of 13 and 9 of 11. Most of the measurements are loose, and a bare face can be far more reactive than a real one.", "doubts": ["Some of these results are doubtful; see the notes after them."], "with_the_guest_on_the_face_of_the_wire": {"form": "added, 1.0 Å beyond the outermost plane of the face of Ru", "r²SCAN": {"guest_to_neighbours_A": {"Ru": [1.92, 1.92, 1.92]}, "largest_move_of_the_host_A": 0.11, "guest_Bader_charge_e": -0.93, "change_in_work_function_eV": 0.07, "segregation_energy_eV": -3.14}, "change_in_work_of_separation_eV_per_guest": {"r²SCAN": 0.02, "PBEsol": -0.03, "RPBE": -0.18}, "at_this_coverage": {"r²SCAN": {"J_m2": 0.0, "percent_of_the_clean_work": 0.1}}, "agreement": "In RPBE it lowers the work of this parting, which isn't the easiest. In r²SCAN and PBEsol the value is within 0.05 eV of zero. They span 0.20 eV, or 111% of the largest."}, "with_the_guest_on_the_face_of_the_other_material": {"form": "added, 1.1 Å beyond the outermost plane of the face of TaN", "r²SCAN": {"guest_to_neighbours_A": {"Ta": [2.02, 2.02, 2.02], "N": [2.62]}, "largest_move_of_the_host_A": 0.06, "guest_Bader_charge_e": -1.49, "change_in_work_function_eV": 0.01, "segregation_energy_eV": -4.85}, "change_in_work_of_separation_eV_per_guest": {"r²SCAN": -1.69, "PBEsol": -1.53, "RPBE": -1.83}, "at_this_coverage": {"r²SCAN": {"J_m2": -0.27, "percent_of_the_clean_work": -4.8}}, "agreement": "The methods agree on the sign. In r²SCAN, PBEsol and RPBE it lowers the work of separation of the interface. They span 0.30 eV, or 16% of the largest."}, "notes_on_the_results": {"doubts": ["In r²SCAN, on the faces, the cell without the guest is magnetic, which may be an artefact.", "The clean Ru parts more easily within itself, so this isn't where the joint would break, and its own atoms may also gain by staying on the other face."]}}, "structure": {"about": "The lowest form at the interface, relaxed in r²SCAN, in Å, from the guest outwards. The interface is normal to z.", "cell": [[10.817, 0.0, 0.0], [-5.409, 9.368, 0.0], [-5.409, 3.123, 23.869]], "atoms": "N 0.00 0.00 0.00; Ru -1.32 0.84 -1.39; Ru 1.39 0.72 -1.38; Ru -0.07 -1.56 -1.39; Ta 0.54 -1.82 1.05; Ta 1.31 1.38 1.05; Ta -1.85 0.44 1.05; N 1.68 -0.46 2.49; N -1.24 -1.22 2.49; N -0.44 1.68 2.49; Ru 0.10 3.14 -1.24; Ru -2.76 -1.49 -1.24; Ru 2.67 -1.65 -1.24; Ru 0.00 0.00 -3.52; Ta 3.35 -0.90 1.06; Ta -0.90 3.35 1.06; Ta -2.46 -2.45 1.06; Ru -3.95 0.86 -1.18; Ru 1.23 -3.85 -1.17; Ru 2.72 2.99 -1.18; Ta 0.42 -1.68 3.92; Ta 1.24 1.21 3.92; Ta -1.67 0.47 3.92; Ru -1.43 -3.89 -1.21; Ru -2.65 3.19 -1.21; Ru 4.08 0.70 -1.21; N 0.85 -3.39 2.55; N 2.51 2.44 2.55; N -3.36 0.95 2.55; Ru 1.38 2.31 -3.41; Ru 1.31 -2.35 -3.41; Ru -2.69 0.04 -3.41; Ru -1.34 2.39 -3.40; Ru 2.74 -0.03 -3.40; Ru -1.40 -2.35 -3.40; Ta -3.80 2.63 1.07; Ta 2.55 -3.88 1.06; Ta 2.09 4.15 1.06; Ta -4.64 -0.26 1.06; N 3.75 -2.63 2.52; N 0.40 4.57 2.52; N -4.16 -1.93 2.52; Ta 3.33 -0.95 3.93; Ta -0.84 3.36 3.93; Ta -2.49 -2.41 3.93; N 4.58 0.27 2.55; N -2.06 -4.10 2.55; N -2.52 3.83 2.55; N 1.66 -0.47 5.36; N -0.42 1.68 5.36; N -1.24 -1.20 5.36; Ru 1.37 0.78 -5.54; Ru -0.01 -1.58 -5.54; Ru -1.36 0.80 -5.54; Ru 4.05 -2.35 -3.37; Ru 4.09 -3.88 -1.22; Ru 5.41 -1.60 -1.22; Ru -4.05 2.37 -3.37; Ru -0.03 -4.70 -3.37; Ru 4.08 2.32 -3.37; Ta 2.50 -3.84 3.94; Ta 2.08 4.09 3.94; Ta -4.58 -0.24 3.94; Ta -3.75 2.64 3.94; Ta 5.41 -3.12 1.07; Ru 2.70 -1.57 -5.52; Ru 2.68 -4.67 -3.35; Ru -2.71 -1.55 -5.52; Ru 0.01 3.13 -5.52; Ru -5.41 3.12 -1.19; N 0.84 -3.35 5.37; N 2.48 2.40 5.37; N -3.33 0.95 5.37; Ru 5.44 0.01 -3.35; N -5.41 3.12 2.56; Ru 1.33 -3.91 -5.48; Ru 2.71 3.11 -5.48; Ru -4.05 0.80 -5.48; Ru 4.07 0.78 -5.49; Ru -2.71 3.14 -5.49; Ru -1.36 -3.91 -5.49; Ta -6.64 1.97 1.07; Ta 1.24 1.21 6.81; Ta 0.42 -1.68 6.81; Ta -1.67 0.47 6.81; N 3.75 -2.63 5.37; N -2.50 3.84 5.37; N 0.41 4.56 5.37; N -4.16 -1.93 5.37; Ta 5.41 -3.12 3.94; Ta -5.79 4.76 1.07; Ta 3.33 -0.95 6.80; Ta -0.84 3.36 6.80; Ta -2.49 -2.41 6.80; Ru 0.00 0.00 -7.70; Ru 4.05 -3.91 -5.48; Ru 5.41 -1.55 -5.48; Ru 6.72 -3.88 -1.22; Ru 6.76 -2.33 -3.37; Ru 5.42 -4.69 -3.37; Ta -6.66 1.93 3.94; Ru 1.35 2.34 -7.67; Ru -2.70 0.01 -7.67; Ru 1.35 -2.34 -7.67; Ru -1.35 -2.36 -7.66; Ru 2.72 0.01 -7.66; Ru -1.36 2.35 -7.66; Ta -3.75 2.64 6.79; Ta -4.57 -0.25 6.80; N -5.41 3.12 5.37; N -6.24 0.24 5.37; Ru -5.41 3.12 -5.50; N 1.67 -0.45 8.23; N -1.23 -1.23 8.23; N -0.45 1.68 8.23; Ta -5.82 4.80 3.94; N 0.85 -3.37 8.20; N 2.49 2.43 8.20; N -3.35 0.95 8.20; Ru 4.06 -2.33 -7.62; Ru 4.06 2.33 -7.65; Ru -0.01 -4.69 -7.65; Ru -4.05 2.35 -7.65; Ta -2.91 5.53 6.80; Ta 5.41 -3.12 6.81; Ru 2.68 -4.68 -7.64; Ru 5.42 0.01 -7.64; N -2.52 3.84 8.19; N 3.75 -2.63 8.23; N 0.40 4.56 8.23; N -4.15 -1.93 8.23; Ru 6.77 -3.90 -5.48; Ta -6.66 1.93 6.79; Ta 0.52 -1.72 9.68; Ta 1.23 1.32 9.68; Ta -1.75 0.41 9.68; Ru 1.36 0.78 -9.80; Ru 0.00 -1.57 -9.80; Ru -1.36 0.79 -9.80; Ru 8.11 -4.71 -3.35; Ta -5.82 4.81 6.79; Ru 2.71 -1.54 -9.76; Ru -2.69 -1.58 -9.76; Ru -0.02 3.12 -9.76; Ta 3.34 -0.88 9.68; Ta -2.44 -2.46 9.68; Ta -0.91 3.34 9.68; N -5.41 3.12 8.17; N -6.23 0.27 8.19; Ru 5.40 -4.68 -7.62; Ru 6.77 -2.35 -7.62; Ru 2.71 3.09 -9.76; Ru -4.04 0.80 -9.76; Ru 1.32 -3.89 -9.76; N -7.49 5.29 5.37; Ru -1.38 -3.94 -9.78; Ru 4.10 0.78 -9.78; Ru -2.72 3.16 -9.78; Ta -3.80 2.62 9.65; Ta -4.62 -0.25 9.68; Ru 4.02 -3.88 -9.71; Ru 5.45 -1.54 -9.71; Ta -2.88 5.50 9.68; Ta 5.41 -3.12 9.68; Ru -5.41 3.12 -9.79; Ta -8.75 4.08 6.80; Ta -6.65 1.98 9.65; Ru 8.11 -4.70 -7.64; Ta -5.78 4.77 9.65; Ru 1.41 -2.24 -11.93; Ru 1.24 2.34 -11.93; Ru -2.65 -0.10 -11.93; Ru 2.73 0.02 -11.93; Ru -1.35 -2.38 -11.93; Ru -1.39 2.35 -11.93; N -7.47 5.27 8.19; Ru 6.76 -3.95 -9.71; Ru 4.13 -2.27 -11.78; Ru 2.66 -4.55 -11.92; Ru 5.54 -0.03 -11.92; Ru -1.32 5.44 11.91; Ru -5.45 -1.58 11.91; Ru -5.41 3.12 11.93; Ta -8.73 4.12 9.68; Ru 5.31 -4.66 -11.78; Ru 6.79 -2.44 -11.78; Ru 8.02 -4.78 -11.92; Ru -9.46 5.51 11.91"}, "run_times": ["relaxations with the learned potential PET-MAD, which propose the guest's sites, 3 runs (96 to 187 atoms): 95 to 422 s each on 16 vCPUs (AMD EPYC).", "r²SCAN relaxation in our DFT code, 4 runs (96 to 97 atoms): 80 to 244 s each on 8 vCPUs (AMD EPYC).", "r²SCAN single point, with a search for lower electronic states, in our DFT code, 3 runs (96 to 97 atoms): 664 to 996 s each on 8 vCPUs (AMD EPYC).", "PBEsol stresses of the perfect crystal, for its lattice, in our DFT code (2 atoms): 13 s on 16 vCPUs (AMD EPYC).", "PBEsol single point, with a search for lower electronic states, in our DFT code, 2 runs (96 to 97 atoms): 510 to 578 s each on 8 vCPUs (AMD EPYC).", "RPBE stresses of the perfect crystal, for its lattice, in our DFT code (2 atoms): 13 s on 16 vCPUs (AMD EPYC).", "RPBE single point, with a search for lower electronic states, in our DFT code, 2 runs (96 to 97 atoms): 440 to 588 s each on 8 vCPUs (AMD EPYC).", "r²SCAN relaxation in our DFT code, 9 runs (187 to 188 atoms): 483 to 894 s each on 16 vCPUs (AMD EPYC, Intel Xeon).", "r²SCAN single point, with a search for lower electronic states, in our DFT code, 7 runs (187 to 188 atoms): 2,454 to 2,927 s each on 16 vCPUs (AMD EPYC, Intel Xeon).", "PBEsol single point, with a search for lower electronic states, in our DFT code, 6 runs (187 to 188 atoms): 41 to 70 s each on one H200.", "RPBE single point, with a search for lower electronic states, in our DFT code, 6 runs (187 to 188 atoms): 46 to 84 s each on one H200.", "r²SCAN relaxation in our DFT code, 5 runs (187 to 188 atoms): 22 to 35 s each on one H200.", "r²SCAN single point, with a search for lower electronic states, in our DFT code, 4 runs (187 to 188 atoms): 107 to 308 s each on one H200."]}